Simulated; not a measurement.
{"formula": "FePdTeO6", "space_group": "P4_2nm", "property": "magnetic ground state among collinear orders", "method": {"name": "r²SCAN", "program": "dft", "known_error": "On insulators without a U in our tests, it told rightly whether a magnet has a net moment or is an antiferromagnet in 124 of 135, missed measured ordered moments by 0.4 μB on average, and gave an order to 9 of 22 that really have none. Its competing phases and elements may have used any of our builds. Put on one zero, their energies agreed within 0.13 meV per atom in nine of ten, but about one magnetic run in fifty ended in another state."}, "notes": ["The moments are spins alone, and a site's is that within a sphere whose radius is about 0.4 of its atom's shortest bond.", "A label such as O1 counts that element's sites, in the structure's order.", "The values with spin–orbit coupling rest on a further run, with no atom moved and the spins started along c. All the others leave it out."], "caution": "Some of these results are doubtful; see the notes after them.", "values": {"magnetic_order": "antiferromagnetic", "kind_of_order_is_decided_in_this_method": false, "net_moment_μB_per_formula_unit": 0.0, "site_moments_μB": {"Fe": [3.8, -3.8], "Pd": [0.48, -0.48], "O1": [0.11, -0.11, 0.04, -0.04], "O3": [0.08, -0.08, 0.03, -0.03]}, "with_spin_orbit": {"sizes_of_spin_moments_μB": {"Fe": 3.79, "Pd": 0.48}}, "without_it_on_the_same_k_points": {"sizes_of_spin_moments_μB": {"Fe": 3.8, "Pd": 0.48}}, "list_of_orders": [{"order": "parallel spins on Fe with Pd opposed", "energy_meV_per_magnetic_atom": 0}, {"order": "spins opposed in none of the Fe–Fe pairs at 4.66 Å and half at 5.67 Å", "energy_meV_per_magnetic_atom": 49}, {"order": "spins opposed in half of the Fe–Fe pairs at 4.66 Å and 1/4 at 5.67 Å", "energy_meV_per_magnetic_atom": 54}, {"order": "the ground state's order (spins opposed in half of the Fe–Fe pairs at 4.66 Å and half at 5.67 Å)", "energy_meV_per_magnetic_atom": 69}, {"order": "spins opposed in all of the Fe–Fe pairs at 4.66 Å and half at 5.67 Å (0.1 μB on Pd)", "energy_meV_per_magnetic_atom": 92}]}, "structure": {"cell": {"a": 4.655, "c": 9.251}, "sites": [["Fe", "2a", 0, 0, 0], ["Pd", "2a", 0, 0, 0.3308], ["Te", "2a", 0, 0, 0.6652], ["O", "4c", 0.1864, 0.1864, 0.827], ["O", "4c", 0.1948, 0.1948, 0.5069], ["O", "4c", 0.2038, 0.2038, 0.1578]], "relaxed_in": "r²SCAN", "starting_structure": "a calculated one from the Alexandria database"}, "ground_state": {"method": "r²SCAN", "program": "dft", "energy_above_hull_meV_per_atom": 19}, "notes_on_the_results": {"notes": ["The lowest orders lie so close that the rougher and the final runs rank them differently, so the kind of order isn't decided.", "By their coarse meshes of k-points, the list's energies can be several meV off.", "In r²SCAN+U the crystal comes out ferrimagnetic instead.", "Spins are opposed in half of the Fe–Fe pairs at 4.66 Å and in half at 5.68 Å. The spins form (100) layers 2.3 Å apart, two up and two down.", "This is the lowest state found from 15 collinear starts. The list's distances and energies, per Fe, are from rougher runs with fewer k-points, on the structure to which parallel spins first relaxed. With the two compared states relaxed and with the full k-points, this state lies 1.1 meV per Fe below the state whose large Fe spins are parallel. The list leaves out further states, from +89 up.", "Parallel spins gain 17.0 meV per Fe by a distortion that changes the crystal's symmetry, to which an opposed order led, and the comparison allows for that.", "In its magnetic order, a distortion strains the crystal by up to 1.3% and shifts atoms by up to 0.09 Å, which is averaged out in the structure that is given. Before that averaging, Fe has 6 O at 1.94 to 2.05 Å.", "Without a U, the gap in r²SCAN of a compound with moments on an open d shell can be several times too narrow."]}}